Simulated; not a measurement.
{"formula": "HfSb", "space_group": "P2_13", "property": "surface energy and work function", "of": {"face": "(1 1 1)", "terminations": ["Hf, with 3 Sb at 0.89 Å beneath it as cut", "Sb, with 3 Hf at 1.06 Å beneath it as cut"]}, "method": {"name": "r²SCAN on a slab", "program": "dft", "known_error": "In our r²SCAN tests, work functions were 0.2 eV too low on average and up to 0.7 (37 faces of 16 crystals), and five elements' mean surface energies within 21% of measurement; compounds' are untested."}, "notes": ["The surface stress is rough: in our test on one face of a metal, it went from 0.8 to 1.9 N/m with the mesh and the thickness.", "The cut breaks 22.0 Hf–Sb (2.95 to 3.09 Å) and 11.0 Hf–Hf (3.45 Å) bonds per nm², for the two new faces together.", "The slab's two sides differ, so its energy and stress are their means, and any pair of numbers is in the order of the terminations.", "The slab is bare and stoichiometric. A learned potential (PET-OMat) chose its cut and starting positions, from which r²SCAN relaxed it, with its middle held. A reconstruction may have been missed, and no other thickness was tried.", "The values leave out spin–orbit coupling.", "The remaining notes are on the crystal's structure and ground state.", "A real form can lie above another if it is made at high pressure or temperature. DFT can also misrank two forms, as r²SCAN puts rutile above anatase, and hcp Co above bcc."], "values": {"mean_surface_energy_J_per_m2": 1.3, "work_function_eV": [3.93, 4.32], "mean_tensile_surface_stress_averaged_over_directions_N_per_m": 1.6, "outer_atoms_move_out_from_slab_middle_A": [{"Hf": -0.28}, {"Sb": 0.07}]}, "structure": {"cell": {"a": 5.611}, "sites": [["Hf", "4a", 0.1061, 0.1061, 0.1061], ["Sb", "4a", 0.4068, 0.4068, 0.4068]], "relaxed_in": "r²SCAN", "starting_structure": "a calculated one from the Materials Project", "slab": {"atoms": 32, "thickness_A": 13.0, "surface_cell": {"a": 7.94, "b": 7.94, "gamma": 60.0}}}, "ground_state": {"method": "r²SCAN", "program": "dft", "energy_above_hull_meV_per_atom": 12, "magnetic_order": "none"}, "notes_on_the_results": {"notes": ["Another cut of this face gives 1.34 J/m², as the mean of its two sides.", "The remaining notes are on the crystal's structure and ground state.", "The crystal lies 12 meV per atom above another structure of this formula, one from the Materials Project in space group Cmcm."]}, "run_times": {"this_property": ["The learned potential PET-OMat, first guess at the structure, which DFT may not use (8 atoms): 11 s on 4 vCPUs (AMD EPYC).", "The learned potential PET-OMat, screening and relaxations of candidate slabs, 3 runs (at most 112 atoms): from 41 s (1 face) to 2.6 min (8 faces) on 16 vCPUs (AMD EPYC), summing to 4.5 min.", "r²SCAN relaxation in a fixed cell, 4 runs (cell with vacuum): from 35 s (32 atoms, 25 k-points, 6 steps) to 5.8 min (64 atoms, 15 k-points, 6 steps) on 16 vCPUs (AMD EPYC), summing to 8.4 min.", "r²SCAN single point, 4 runs: from 61 s (24 atoms, 100 k-points, cell with vacuum) to 4.2 min (64 atoms, 28 k-points, cell with vacuum) on 16 vCPUs (AMD EPYC), summing to 8.4 min.", "r²SCAN single point, 4 runs: from 42 s (8 atoms, 1,029 k-points) to 2.3 min (32 atoms, 49 k-points, cell with vacuum) on 4 vCPUs, summing to 6.7 min.", "Together these used 6.1 vCPU-hours.", "These runs were for 4 cuts of its faces together."]}}